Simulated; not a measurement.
{"film": "amorphous In–Ga–Zn oxide (In:Ga:Zn = 2:1:1)", "defect": "one added H", "method": "Plane-wave PAW DFT in VASP 6.6.1, with the potentials In_d, Ga_d_GW, Zn, O and H, at 450 eV, in a periodic amorphous cell of about 72 metal atoms, made self-consistent at the one k-point (¼, ¼, ¼). Each run begins with a rough one in PBEsol, which in a charged cell gives a BRMIX warning, as it starts from neutral atoms. Every run is a single point at a structure that r²SCAN relaxed in our DFT code, in a cell that a learned potential had quenched. A defect's structure is a minimum from a search about one site. It needn't be the lowest there, nor its charge the stable one. The cell has one defect for about 100 O, and a uniform background cancels any charge. Its O are matched to the perfect film's by the least movement, which also names any vacant site, and a distance from the defect is from the nearest of that site and its H. r²SCAN and LAK are meta-GGAs, and HSE06 is a screened hybrid. A shift is a core electron's binding energy, as XPS sees it, less its element's mean in the perfect cell. An initial-state shift has no hole, and is that of the depth of r²SCAN's 1s level, for the metals too. A shift with the hole comes from the cost in total energy of taking an electron from one atom's O 1s, In 3d, Ga 2p or Zn 2p shell and out of the cell, while the valence electrons relax, without spin, and the atoms and the other core electrons are held. That cost less the 1s level's depth is set against its mean over eight O, or two atoms of that metal, drawn at random from the perfect cell, and the difference is added to the initial-state shift. A defect's cell is aligned with the perfect one on the levels of the half of the atoms that lie furthest from the defect. The atoms described are any hydroxyl's O, the nearest metal to any H on metal and, where electrons are trapped, the nearby metal or pair of metals whose spheres gain most s electrons in r²SCAN. Beside an H, those must also match the metals that hold the electrons in our DFT code. If that leaves no O or no metal, the most changed one is added, which is that within 4 Å whose 1s level the defect moves most, up or down. In, Ga and Zn count as bonded to O within 2.65, 2.35 and 2.5 Å, and to H within 2.45, 2.2 and 2.25, and H to O within 1.3.", "film's_making": "The film is modelled by 8 cubic, periodic and stoichiometric cells of 171 atoms, with no surface and no hydrogen of their own. A learned potential cooled each from a melt, at 10 K/ps from 1,900 to 700 K, at no pressure. r²SCAN relaxed the cells to zero pressure, though a cube keeps a shear stress of about 1 GPa, and aged them: it put a vacancy (neutral, and +2) or a proton at each O, or a hydride beside each metal atom, relaxed, undid that and relaxed again, and kept any form that was over 0.04 eV lower with no O–O or metal–metal bond. A wider search can still find lower ones. A sputtered or ALD film isn't made so, and its structure may differ.", "known_errors": "An initial-state shift can have the wrong sign beside a defect: in our first 450 or so defects, r²SCAN's hole added 0.4 to 1.0 eV at a hydroxyl, and took 0.3 to 1.0 eV from a metal with trapped electrons, 0.2 ± 0.1 from a hydride's metal and 0.1 ± 0.2 from an O beside a vacancy. Beside a charged defect that was alone, with no free carriers, the shifts would be roughly 0.2 eV higher for each positive charge and lower for each negative one, which can be 100% of them, and that isn't added. The few drawn atoms leave the zero of the shifts with a hole unsure by about 0.04 eV, or 8% of a shift of 0.5 eV. In five defects' cells, a cutoff of 600 eV or four k-points moved r²SCAN's shifts by at most 0.01 eV, or 2% of their mean size. Between gases, such shifts were within about 5% of those of PySCF with all electrons, though each metal had only two or three gases. No larger cell was tried, and no second code has repeated a film.", "lab_check": "Against hydroxyls' measured O 1s shifts in eight crystalline hydroxides and oxyhydroxides, r²SCAN's were 14% (0.16 eV) off on average, mostly too small, which passes our bar of 25%. LAK's and HSE06's were 12% off. In amorphous InGaZnO₄, ZnGa₂O₄ and ZnAl₂O₄, seven separations of O 1s from a metal's line, less the same in that metal's own oxide, were 92% (0.23 eV) off in r²SCAN, which misses that bar, though the sources themselves scatter by 0.1 to 0.3 eV. The shifts of metal–metal bonds in GaSe and InSe had the right sign and were 33% too small, but are too few for a test. No shift at a vacancy or a hydride was checked.", "series": "XPS shifts: added H atoms in amorphous In–Ga–Zn oxide (In:Ga:Zn = 2:1:1)", "cell": {"name": "cell 1, site 106", "atoms_with_no_defect": "In36 Ga18 Zn18 O99", "side_Å": 13.07, "film's_density_g/cm³": 6.1}, "charge": "−1", "hydrogen_is": "a hydroxyl", "atoms_within_4_Å_of_the_defect_or_described_below,_by_their_numbers_in_this_cell,_xyz_in_Å": "H 171: 0.00 0.00 0.00; O 162: 0.61 -0.31 0.74; O 112: -1.24 0.67 -0.87; In 23: 1.44 1.53 1.45; In 26: -0.61 -1.26 2.20; Ga 37: -2.52 -0.61 -0.50; O 134: -1.85 -1.93 0.60; O 93: 2.41 1.32 -0.56; O 152: -1.75 0.74 2.15; In 5: -1.88 2.24 0.42; O 106: 0.16 2.91 0.55; In 13: 2.77 -1.33 -0.10; Zn 56: -1.61 1.24 -2.73; In 7: 1.60 2.51 -1.95; O 143: 0.06 -2.37 -2.75; O 124: -2.86 -1.49 -2.04; O 79: -3.79 0.44 0.36; O 114: 1.01 -1.23 3.58; O 104: -0.22 2.64 -2.90", "about_this_form": ["In r²SCAN this form's highest filled level lies over the conduction edge or within 0.3 eV of it, so in a larger cell the band may take its electrons.", "Its H is bonded as at charge +1, and metals nearby trap the two further electrons. Except in Ga-rich films with no In, such forms nearly always lie over their site's form at +1 in HSE06, even with the Fermi level at the conduction edge.", "The film doesn't go back once this defect is undone, so its changes include a lasting rearrangement."], "atoms": [{"line": "O 1s of atom 162", "is": "a hydroxyl's O", "neighbours_(and_how_many_O_each_metal_has)": "In at 2.13 Å (5 O), In at 2.13 Å (6 O), In at 2.53 Å (3 O); H at 1.005 Å", "from_the_defect_Å": 1.0, "in_the_perfect_film": "In at 2.07 Å (5 O), In at 2.12 Å (6 O), In at 2.15 Å (6 O)", "moved_from_there_Å": 0.77, "initial-state_shift_in_r²SCAN_eV": 0.79, "of_which_the_change_from_the_perfect_film_eV": 1.14, "shift_with_the_hole_eV": {"r²SCAN": 1.18, "LAK": 1.26, "HSE06": 1.16}}, {"line": "In 3d of atom 13", "is": "a metal with a share of the trapped electrons", "neighbours": "O at 2.10, 2.27 and 2.53 Å; nearest metal Zn at 2.60 Å", "from_the_defect_Å": 3.08, "in_the_perfect_film": "O at 2.07, 2.09, 2.18, 2.18 and 2.31 Å; nearest metal Zn at 2.94 Å", "moved_from_there_Å": 1.3, "s_electrons_gained_in_r²SCAN": 0.29, "initial-state_shift_in_r²SCAN_eV": 0.24, "of_which_the_change_from_the_perfect_film_eV": -0.03, "shift_with_the_hole_eV": {"r²SCAN": -0.49, "LAK": -0.49, "HSE06": -0.59}}], "other_atoms_within_4_Å": {"columns": "the atom (and its neighbours), its distance from the defect in Å, its initial-state shift in r²SCAN, and the change in that from the perfect film, in eV", "rows": ["O 112 (InGaZn) 1.66 -0.04 0.20", "In 23 (5 O, was 6 O) 2.55 0.35 0.08", "In 26 (6 O) 2.61 -0.04 0.21", "Ga 37 (4 O) 2.64 -0.05 -0.01", "O 134 (InGa2) 2.74 0.43 -0.02", "O 93 (In2Ga, was In3Ga) 2.81 -0.01 -0.09", "O 152 (In3Zn) 2.87 0.21 -0.06", "In 5 (6 O) 2.95 0.14 -0.04", "O 106 (In3, was In4) 2.96 0.29 -0.14", "Zn 56 (4 O) 3.40 -0.38 0.11", "In 7 (4 O, was 5 O) 3.56 0.25 0.03", "O 143 (Ga2Zn) 3.63 -0.01 -0.09", "O 124 (InGaZn) 3.82 -0.15 -0.02", "O 79 (In2GaZn) 3.83 0.08 -0.45", "O 114 (In2Ga) 3.91 -0.07 0.22", "O 104 (In2Zn) 3.93 -0.17 -0.21"]}, "initial-state_shifts_in_r²SCAN_of_the_cell's_98_O_other_than_a_hydroxyl's": {"mean_change_from_the_perfect_film_of_the_10_within_4_Å_eV": -0.07, "greatest_eV": {"here": 0.98, "at_the_same_sites_in_the_perfect_film": 1.03}, "number_over_+0.8_eV": {"here": 1, "at_the_same_sites_in_the_perfect_film": 1}}, "rough_addition_to_the_shifts_beside_the_defect_if_it_were_alone,_with_no_background_or_free_carriers,_as_a_point_charge_in_the_film's_calculated_static_permittivity_eV": -0.19, "mean_seconds_for_one_hole_on_16_vCPUs,_with_the_last_two_starting_from_r²SCAN's_orbitals": {"the start in PBEsol": 291, "r²SCAN": 510, "LAK": 658, "HSE06": 3207}, "run_times": ["r²SCAN ground state, with core levels and field gradients, in VASP, 2 runs (171 to 172 atoms): 657 to 827 s each on 16 vCPUs (AMD EPYC, Intel Xeon).", "single points with a core hole in r²SCAN, then LAK, then HSE06, in VASP, 2 runs (172 atoms): 4,151 to 5,182 s each on 16 vCPUs (AMD EPYC, Intel Xeon).", "LAK ground state, with core levels and field gradients, in VASP (172 atoms): 1,002 s on 16 vCPUs (AMD EPYC).", "HSE06 ground state, with core levels and field gradients, in VASP (172 atoms): 4,333 s on 16 vCPUs (AMD EPYC)."]}